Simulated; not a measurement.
{"material": "HfO2 with Y on 12.5% of the cation sites and compensating vacancies on 3.12% of the O sites, with the dopants in quasi-random arrangement 2, stress-free", "wanted": "its permittivity, stiffness and piezoelectric constants", "series": ["HfO2 with 4 Y on cation sites and 2 anion vacancies, in a cell of 32 formula units, stress-free: the dopants' arrangement changes", "HfO2 with 4 X on cation sites and 2 anion vacancies, in a cell of 32 formula units, with the dopants in quasi-random arrangement 2, stress-free: the element X changes", "HfO2 with 2n Y on cation sites and n anion vacancies, in a cell of 32 formula units, with the dopants in quasi-random arrangement 2, stress-free: the number n changes"], "method": "Plane-wave PAW DFT in our DFT code, at 0 K, in a neutral periodic cell of 32 formula units, Hf28Y4O62, with a smooth cutoff centred at 570 eV (510 in HSE06). Structures were searched with the learned potential PET-MAD, and relaxed on the forces of r²SCAN+rVV10. The cations are in one fixed quasi-random arrangement. Vacancies and guest anions are on the lowest sites that a search of each stress-free phase found. The search for the tetragonal phase leans against forms in which Hf and Zr lose their eighth bond, so such a form can lie lower. The cell's edges are relaxed and its angles held, but for the monoclinic one. Values in r²SCAN, PBEsol, LDA and HSE06 are each relaxed again in that functional, on its own lattice. Gaps are between the last filled and the first empty level on four k-points that include Γ, after a search for lower electronic states. Optical permittivities and Born charges are by perturbation theory, on k-points that our DFT code refines. The ions' harmonic response, the stiffness and the Berry phases are by finite differences on the k-point (¼, ¼, ¼), and in HSE06 on those four points.", "definitions": "Permittivities are relative and at fixed strain, stiffnesses are at fixed field, and piezoelectric constants are the proper ones. All are those of one domain, with no part from moving walls, hopping defects or a change of phase. Axes 1, 2 and 3 are x, y and z, which lie along or near each cell's a, b and c. In the polar phase a is the long axis, and c points along the polarisation as counted from the fluorite structure. The tetragonal phase has a cell like the fluorite's, and its fourfold axis is that of its largest shift, which is usually a. d33f is along c, with the plane across it clamped. A mean is a third of the trace. The effective polar frequency is that at which one vibration with all the Born charges' strength would give the ions' part of the permittivity. The shifts are means along axis 3, for a field or a strain along it, and linearity is tested only there. Coordinations are Hoppe's effective ones.", "known_errors": ["Mean errors of r²SCAN+rVV10 against measurements at room temperature, with marks that were set beforehand: monoclinic and polar fluorites' static permittivity, 17% on 4 values (mark 25%); bulk yttria-stabilised zirconia's static permittivity, 21% on 4 values (mark 20%) and 44% on 1 change with doping, which misses; doped tetragonal and cubic films' static permittivity, 41% on 6 values (mark 25%), which misses; yttria-stabilised zirconia's optical permittivity, 9% on 1 value (mark 10%).", "For HfO2 and its alloys alone, the sizes were off by these amounts: static permittivity −31 to +145% (8 values).", "For ZrO2 and its alloys alone, the sizes were off by these amounts: static permittivity −11 to +27% (6 values); optical permittivity +9% (1 value).", "Laboratories differ by up to about half on these permittivities. Stiffnesses, piezoelectric constants, strained films and uncompensated vacancies weren't checked against measurements.", "Against denser k-meshes, in one or two doped cells, the semilocal permittivities, stiffnesses and e33 moved by 0.2% at most, and the shears' e by under 2%, but the one k-point splits tetragonal HfO2's two equal principal values by up to 6%.", "In 16 polar cells VASP, along our DFT code's patterns of shifts, differed on average by 2.9% in the ions' part of ε33, 3.7% in e33 and 0.6% in C33.", "In 3 doped hafnias, the standard deviation between two or three quasi-random arrangements was 0 to 2% in the monoclinic phase's mean static permittivity, 1 to 5% in the polar one's, 18 to 39% in the tetragonal one's and 7 to 43% in e33.", "In 5 doped zirconias, the standard deviation between two or three quasi-random arrangements was 0 to 1% in the monoclinic phase's mean static permittivity, 1 to 10% in the polar one's, 2 to 7% in the tetragonal one's and 3 to 32% in e33."], "doubts": ["Some of these results are doubtful; see the notes after them."], "phases": {"polar orthorhombic (Pca2₁)": {"mean_static_permittivity": {"r²SCAN+rVV10": 24.1, "r²SCAN": 24.0, "PBEsol": 25.5, "LDA": 24.3, "HSE06": 23.9}, "static_permittivity_11_22_33": {"r²SCAN+rVV10": [19.0, 23.1, 30.2], "r²SCAN": [19.4, 23.9, 28.7], "PBEsol": [20.2, 24.9, 31.2], "LDA": [20.3, 25.0, 27.7], "HSE06": [18.8, 23.1, 29.8]}, "mean_optical_permittivity": {"r²SCAN+rVV10": 4.59, "r²SCAN": 4.56, "PBEsol": 4.98, "LDA": 5.01, "HSE06": 4.29}, "e33_C_per_m2": {"r²SCAN+rVV10": -0.91, "r²SCAN": -0.83, "PBEsol": -0.83, "LDA": -0.32, "HSE06": -0.65}, "e31_C_per_m2": {"r²SCAN+rVV10": 0.54, "r²SCAN": -0.13, "PBEsol": 0.53, "LDA": 0.19, "HSE06": 0.22}, "e32_C_per_m2": {"r²SCAN+rVV10": -1.3, "r²SCAN": -1.19, "PBEsol": -1.15, "LDA": -0.79, "HSE06": -1.15}, "e15_C_per_m2": {"r²SCAN+rVV10": 0.11, "r²SCAN": 0.03, "PBEsol": 0.1, "LDA": 0.22, "HSE06": 0.03}, "e24_C_per_m2": {"r²SCAN+rVV10": 0.78, "r²SCAN": 0.74, "PBEsol": 0.83, "LDA": 0.78, "HSE06": 0.72}, "d33_pm_per_V": {"r²SCAN+rVV10": -2.1, "r²SCAN": -1.5, "PBEsol": -2.1, "LDA": -0.2, "HSE06": -1.1}, "d31_pm_per_V": {"r²SCAN+rVV10": 4.4, "r²SCAN": 1.5, "PBEsol": 4.3, "LDA": 1.8, "HSE06": 2.7}, "d32_pm_per_V": {"r²SCAN+rVV10": -4.3, "r²SCAN": -3.1, "PBEsol": -3.9, "LDA": -2.5, "HSE06": -3.5}, "d15_pm_per_V": {"r²SCAN+rVV10": 1.8, "r²SCAN": 0.6, "PBEsol": 1.7, "LDA": 3.6, "HSE06": 0.6}, "d24_pm_per_V": {"r²SCAN+rVV10": 10.6, "r²SCAN": 10.1, "PBEsol": 12.2, "LDA": 11.2, "HSE06": 9.9}, "d33f_pm_per_V": {"r²SCAN+rVV10": -2.32, "r²SCAN": -2.15, "PBEsol": -2.24, "LDA": -0.64, "HSE06": -1.63}, "C11_C22_C33_GPa": {"r²SCAN+rVV10": [348, 394, 391], "r²SCAN": [344, 389, 389], "PBEsol": [332, 378, 374], "LDA": [367, 427, 400], "HSE06": [332, 396, 394]}, "C23_C13_C12_GPa": {"r²SCAN+rVV10": [135, 113, 150], "r²SCAN": [132, 107, 139], "PBEsol": [131, 111, 144], "LDA": [145, 111, 147], "HSE06": [132, 100, 136]}, "C44_C55_C66_GPa": {"r²SCAN+rVV10": [75, 65, 101], "r²SCAN": [74, 63, 98], "PBEsol": [68, 62, 96], "LDA": [73, 67, 90], "HSE06": [74, 61, 97]}, "Hill_bulk_and_shear_moduli_GPa": {"r²SCAN+rVV10": [214, 94], "r²SCAN": [208, 93], "PBEsol": [205, 88], "LDA": [221, 94], "HSE06": [205, 92]}, "gap_eV": {"r²SCAN+rVV10": 4.36, "r²SCAN": 4.42, "PBEsol": 3.86, "LDA": 3.9, "HSE06": 5.49}, "lattice_constants_A": {"r²SCAN+rVV10": [5.231, 5.079, 5.099], "r²SCAN": [5.248, 5.09, 5.113], "PBEsol": [5.227, 5.076, 5.096], "LDA": [5.15, 5.049, 5.048], "HSE06": [5.244, 5.093, 5.113]}, "what_explains_them_in_r²SCAN+rVV10": {"volume_per_cation_site_A3": 33.87, "density_g_per_cm3": 9.721, "by_element": {"Y": {"coordination": 6.8, "bond_A": 2.288, "bader_charge_e": 2.25, "mean_born_charge_e": 3.96, "shift_against_O_pm_per_MV_per_cm": 1.26, "shift_against_O_pm_per_percent_of_strain": -0.86}, "Hf": {"coordination": 6.5, "bond_A": 2.123, "bader_charge_e": 2.72, "mean_born_charge_e": 5.13, "shift_against_O_pm_per_MV_per_cm": 1.25, "shift_against_O_pm_per_percent_of_strain": -0.69}, "O": {"coordination": 3.3, "bond_A": 2.136, "bader_charge_e": -1.37, "mean_born_charge_e": -2.57}}, "largest_shear_stress_that_the_held_shape_leaves_GPa": 1.8, "anions'_mean_polar_shift_A": 0.211, "vacancies'_and_guest_anions'_sites": [{"what": "anion vacancy", "bonded_sites": ["Hf", "Hf", "Hf"], "nearest_dopant_A": 3.4, "nearest_vacancy_A": 3.0}, {"what": "anion vacancy", "bonded_sites": ["Hf", "Hf", "Hf"], "nearest_dopant_A": 3.6, "nearest_vacancy_A": 3.0}], "effective_polar_frequency_per_cm": 274, "ions'_part_of_the_permittivity_33": {"linear": 25.7, "between fields of ±1 MV/cm": 27.3}, "with_the_ions_clamped": {"e33_C_per_m2": 0.46, "C33_GPa": 440}, "ions'_part_of_e33_C_per_m2": {"linear": -1.37, "between strains of ±0.5%": -1.37}}}, "tetragonal (P4₂/nmc)": {"mean_static_permittivity": {"r²SCAN+rVV10": 51.4, "r²SCAN": 31.1, "PBEsol": 39.6, "LDA": 33.0}, "static_permittivity's_principal_values": {"r²SCAN+rVV10": [25.7, 33.4, 95.1], "r²SCAN": [24.2, 30.5, 38.7], "PBEsol": [27.6, 35.1, 56.2], "LDA": [27.9, 32.3, 38.8]}, "mean_optical_permittivity": {"r²SCAN+rVV10": 4.64, "r²SCAN": 4.6, "PBEsol": 5.03, "LDA": 5.06}, "gap_eV": {"r²SCAN+rVV10": 4.78, "r²SCAN": 4.8, "PBEsol": 4.23, "LDA": 4.23}, "lattice_constants_A": {"r²SCAN+rVV10": [5.124, 5.102, 5.102], "r²SCAN": [5.15, 5.118, 5.118], "PBEsol": [5.118, 5.098, 5.097], "LDA": [5.068, 5.052, 5.052]}, "share_of_Hf_and_Zr_with_eight_bonds_of_those_that_vacancies_allow": {"r²SCAN+rVV10": 0.62, "r²SCAN": 0.43, "PBEsol": 0.62, "LDA": 0.81}, "no_value": {"r²SCAN+rVV10": "It's unstable against some strain, so nothing that rests on its stiffness is given.", "HSE06": "It distorted past our own limits for counting it as that phase. It ended 0.44 Å rms from the pure cubic phase, with 11 atoms over 0.7 Å from its sites, and 21% of the way to the polar phase."}, "what_explains_them_in_r²SCAN+rVV10": {"volume_per_cation_site_A3": 33.34, "density_g_per_cm3": 9.876, "by_element": {"Y": {"coordination": 7.7, "bond_A": 2.336, "bader_charge_e": 2.26, "mean_born_charge_e": 3.94, "shift_against_O_pm_per_MV_per_cm": 1.46}, "Hf": {"coordination": 6.7, "bond_A": 2.137, "bader_charge_e": 2.73, "mean_born_charge_e": 5.2, "shift_against_O_pm_per_MV_per_cm": 2.29}, "O": {"coordination": 3.5, "bond_A": 2.155, "bader_charge_e": -1.38, "mean_born_charge_e": -2.6}}, "largest_shear_stress_that_the_held_shape_leaves_GPa": 0.4, "anions'_mean_tetragonal_shift_along_a_b_c_A": [0.14, 0.1, 0.11], "vacancies'_and_guest_anions'_sites": [{"what": "anion vacancy", "bonded_sites": ["Hf", "Hf", "Hf", "Hf"], "nearest_dopant_A": 4.2, "nearest_vacancy_A": 6.5}, {"what": "anion vacancy", "bonded_sites": ["Hf", "Hf", "Hf", "Hf"], "nearest_dopant_A": 4.3, "nearest_vacancy_A": 6.5}], "effective_polar_frequency_per_cm": 179, "ions'_part_of_the_permittivity_33": {"linear": 86.3, "between fields of ±1 MV/cm": 54.0}}}, "monoclinic (P2₁/c)": {"mean_static_permittivity": {"r²SCAN+rVV10": 16.8, "r²SCAN": 17.2, "PBEsol": 17.7, "LDA": 16.8, "HSE06": 16.6}, "static_permittivity's_principal_values": {"r²SCAN+rVV10": [14.4, 17.2, 19.0], "r²SCAN": [14.7, 17.6, 19.4], "PBEsol": [15.1, 18.0, 19.9], "LDA": [14.4, 17.2, 18.9], "HSE06": [14.4, 16.9, 18.6]}, "mean_optical_permittivity": {"r²SCAN+rVV10": 4.42, "r²SCAN": 4.39, "PBEsol": 4.78, "LDA": 4.8, "HSE06": 4.13}, "Hill_bulk_and_shear_moduli_GPa": {"r²SCAN+rVV10": [208, 91]}, "gap_eV": {"r²SCAN+rVV10": 4.19, "r²SCAN": 4.27, "PBEsol": 3.78, "LDA": 3.7, "HSE06": 5.4}, "lattice_constants_A": {"r²SCAN+rVV10": [5.335, 5.163, 5.174], "r²SCAN": [5.353, 5.179, 5.182], "PBEsol": [5.33, 5.162, 5.175], "LDA": [5.279, 5.117, 5.137], "HSE06": [5.353, 5.187, 5.179]}, "what_explains_them_in_r²SCAN+rVV10": {"angles_deg": [90.0, 90.0, 99.2], "volume_per_cation_site_A3": 35.17, "density_g_per_cm3": 9.363, "by_element": {"Y": {"coordination": 6.4, "bond_A": 2.255, "bader_charge_e": 2.23, "mean_born_charge_e": 3.89, "shift_against_O_pm_per_MV_per_cm": 0.53}, "Hf": {"coordination": 6.5, "bond_A": 2.12, "bader_charge_e": 2.71, "mean_born_charge_e": 5.06, "shift_against_O_pm_per_MV_per_cm": 0.52}, "O": {"coordination": 3.4, "bond_A": 2.132, "bader_charge_e": -1.37, "mean_born_charge_e": -2.53}}, "largest_shear_stress_that_the_held_shape_leaves_GPa": 0.4, "vacancies'_and_guest_anions'_sites": [{"what": "anion vacancy", "bonded_sites": ["Hf", "Hf", "Hf"], "nearest_dopant_A": 3.6, "nearest_vacancy_A": 5.6}, {"what": "anion vacancy", "bonded_sites": ["Hf", "Hf", "Y"], "nearest_dopant_A": 2.0, "nearest_vacancy_A": 5.6}], "effective_polar_frequency_per_cm": 337, "ions'_part_of_the_permittivity_33": {"linear": 12.8, "between fields of ±1 MV/cm": 12.8}}}}, "changes": {"from": "HfO2 with Y on 12.5% of the cation sites and compensating vacancies on 3.12% of the O sites, stress-free", "the polar phase's mean static permittivity": {"r²SCAN+rVV10": 2.1, "r²SCAN": 1.8, "PBEsol": 1.9, "LDA": 1.6, "HSE06": 2.1, "methods_agree_on_the_sign": "yes"}, "the polar phase's e33, in C/m²": {"r²SCAN+rVV10": -0.2, "r²SCAN": -0.16, "PBEsol": -0.22, "LDA": 0.45, "HSE06": -0.07, "methods_agree_on_the_sign": "no"}, "the polar phase's d33 with its plane clamped, in pm/V": {"r²SCAN+rVV10": -0.73, "r²SCAN": -0.54, "PBEsol": -0.94, "LDA": 1.12, "HSE06": -0.33, "methods_agree_on_the_sign": "no"}, "the tetragonal phase's mean static permittivity": {"r²SCAN+rVV10": 17.8, "r²SCAN": -2.9, "PBEsol": 9.5, "LDA": 1.5, "methods_agree_on_the_sign": "no", "note": "In at least one method the other case's tetragonal cell is far from its pure phase and is stable only as it's held."}, "the monoclinic phase's mean static permittivity": {"r²SCAN+rVV10": -0.3, "r²SCAN": -0.3, "PBEsol": -0.3, "LDA": -0.4, "HSE06": -0.2, "methods_agree_on_the_sign": "too close to tell"}}, "r²SCAN+rVV10_structure_of_the_polar_phase": {"cell_A": [[10.463, 0.0, 0.0], [0.0, 10.159, 0.0], [0.0, 0.0, 10.197]], "fractional_positions": {"Y": "0.9903 0.9944 0.9909; 0.0129 0.7569 0.7426; 0.7579 0.9944 0.2502; 0.7607 0.4925 0.7550", "Hf": "0.0066 0.9916 0.4869; 0.0146 0.7558 0.2438; 0.9853 0.4923 0.0003; 0.9836 0.4951 0.5006; 0.0139 0.2612 0.7550; 0.0164 0.2588 0.2607; 0.7592 0.9846 0.7481; 0.7390 0.7588 0.0009; 0.7368 0.7607 0.4925; 0.7673 0.4964 0.2508; 0.7444 0.2680 0.0196; 0.7296 0.2751 0.5052; 0.4860 0.9886 0.0082; 0.4857 0.9860 0.4838; 0.5185 0.7574 0.7490; 0.5144 0.7497 0.2416; 0.4839 0.4849 0.0000; 0.4806 0.4963 0.5022; 0.5007 0.2569 0.7456; 0.5103 0.2572 0.2573; 0.2732 0.9866 0.7545; 0.2598 0.9907 0.2436; 0.2354 0.7550 0.9975; 0.2387 0.7557 0.4964; 0.2653 0.4912 0.7552; 0.2658 0.4911 0.2497; 0.2311 0.2566 0.0058; 0.2318 0.2592 0.5086", "O": "0.8607 0.8564 0.8708; 0.8796 0.9013 0.6131; 0.8771 0.8516 0.3765; 0.8809 0.8475 0.1247; 0.9383 0.5804 0.8302; 0.8289 0.6051 0.5711; 0.9384 0.5862 0.3160; 0.8160 0.5859 0.0702; 0.8693 0.3452 0.8872; 0.8829 0.3492 0.6240; 0.8595 0.3664 0.3808; 0.8854 0.3568 0.1361; 0.9036 0.1047 0.8043; 0.9101 0.1169 0.3623; 0.8229 0.1035 0.0747; 0.6178 0.9117 0.8707; 0.6339 0.8925 0.6149; 0.6082 0.8771 0.3696; 0.6270 0.8823 0.1174; 0.6789 0.6737 0.8268; 0.5723 0.6554 0.5736; 0.6848 0.6572 0.3222; 0.5700 0.6481 0.0726; 0.6111 0.3536 0.8817; 0.6154 0.3900 0.6185; 0.6177 0.3907 0.3756; 0.6326 0.3928 0.1322; 0.6630 0.1518 0.6730; 0.6374 0.1359 0.3998; 0.5806 0.1474 0.0981; 0.3773 0.8515 0.8751; 0.3889 0.8599 0.6219; 0.3652 0.8610 0.3735; 0.3823 0.8524 0.1251; 0.4430 0.5811 0.8197; 0.3203 0.5933 0.5757; 0.4347 0.5870 0.3234; 0.3226 0.5847 0.0716; 0.3615 0.3542 0.8770; 0.3784 0.3604 0.6268; 0.3633 0.3527 0.3778; 0.3852 0.3493 0.1274; 0.4374 0.0947 0.8356; 0.3555 0.1130 0.5863; 0.4199 0.0906 0.3167; 0.3206 0.0890 0.0718; 0.1358 0.8917 0.8680; 0.1497 0.9025 0.6123; 0.1185 0.8880 0.3652; 0.1384 0.8841 0.1232; 0.1919 0.6534 0.8254; 0.0741 0.6611 0.5533; 0.1895 0.6579 0.3161; 0.0712 0.6559 0.0690; 0.1182 0.3891 0.8811; 0.1312 0.3968 0.6295; 0.1170 0.3893 0.3808; 0.1348 0.3942 0.1310; 0.1734 0.1501 0.8341; 0.0720 0.1559 0.5858; 0.1703 0.1420 0.3488; 0.0807 0.1575 0.1024"}}, "notes_on_the_results": {"doubts": ["In LDA and HSE06 the polar cell lies 26 to 37% of the way from the pure phase to the tetragonal phase, so its piezoelectric constants can be far from an undistorted one's.", "Of two searches for the stress-free polar phase, before any neutral vacancy was added, the less distorted cell was kept, which lay 23% of the way to another phase or variant. The other, at 37%, was 10 meV per formula unit lower in r²SCAN+rVV10.", "The methods disagree widely on the polar phase's e33, in C/m²: from -0.91 to -0.32.", "In r²SCAN+rVV10, r²SCAN and PBEsol the tetragonal cell has distorted with the cell's own period, and only 43 to 62% of the Hf and Zr that could have eight bonds keep them. That can halve its permittivity. The other methods are in a less distorted form.", "In r²SCAN+rVV10 the tetragonal cell would deform if it were wholly free, so its permittivity is only that of a held cell. The other methods weren't tested for that.", "The tetragonal phase's ions don't respond linearly to fields of ±1 MV/cm in r²SCAN+rVV10, so its linear values may hold only for much smaller ones.", "The methods disagree widely on the tetragonal phase's mean static permittivity: from 31.1 to 51.4."]}, "run_times": ["one phase's search with PET-MAD, and its r²SCAN+rVV10 relaxations in our DFT code, 6 runs (94 atoms): 797 to 3,665 s each on 8 vCPUs (AMD EPYC).", "r²SCAN+rVV10 relaxations and responses to fields and strains, for 3 phases, in our DFT code (94 atoms): 4,659 s on 16 vCPUs (AMD EPYC).", "the phases relaxed again in r²SCAN, in our DFT code, with steps from PET-MAD (94 atoms): 387 s on 8 vCPUs (Intel Xeon).", "r²SCAN relaxations and responses to fields and strains, for 3 phases, in our DFT code (94 atoms): 7,966 s on 8 vCPUs (Intel Xeon).", "the phases relaxed again in PBEsol, in our DFT code, with steps from PET-MAD (94 atoms): 130 s on 8 vCPUs (AMD EPYC).", "PBEsol relaxations and responses to fields and strains, for 3 phases, in our DFT code (94 atoms): 1,760 s on 16 vCPUs (Intel Xeon).", "the phases relaxed again in LDA, in our DFT code, with steps from PET-MAD (94 atoms): 257 s on 8 vCPUs (AMD EPYC).", "LDA relaxations and responses to fields and strains, for 3 phases, in our DFT code (94 atoms): 1,854 s on 16 vCPUs (Intel Xeon 6975P-C).", "HSE06 relaxations and responses to fields and strains, for 3 phases, in our DFT code (94 atoms): 513 s on one H100."]}